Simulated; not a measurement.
{"formula": "YPdF5", "space_group": "P-1", "property": "lattice thermal conductivity", "of": {"temperature_K": 300}, "method": {"name": "the phonons' Boltzmann equation with three-phonon, four-phonon and isotope scattering, and wave-like tunnelling between branches, on forces from r²SCAN", "program": "The DFT code, phono3py 4.13 and FourPhonon 1.3, with our own scripts for the force constants", "known_error": "In our tests near 300 K, some in PBEsol, crystals that were too anharmonic for this method or had imaginary modes came out at 0.3 to 4 times the measured value."}, "notes": ["The crystal is taken as perfectly ordered, and any mixing of its elements on one kind of site, as in a solid solution, would usually lower the conductivity, and greatly if their masses differ widely.", "An element's sites are numbered in the order in which the structure lists them.", "Wavevectors q are in the reciprocal axes of the conventional cell.", "The remaining notes are on the crystal's structure and ground state.", "In our tests on compounds of Rh, Ir, Pd, Pt or Au with oxygen or a halogen, the gap in r²SCAN was typically 30 to 50% narrower than HSE06's, which may itself be too wide."], "caution": "Some of these results are doubtful; see the notes after them.", "values": {"conductivity_W_per_m_K": null}, "structure": {"cell": {"a": 4.328, "b": 5.087, "c": 5.772, "alpha": 91.44, "beta": 99.2, "gamma": 112.87}, "sites": [["Y", "1a", 0, 0, 0], ["Pd", "1g", 0, 0.5, 0.5], ["F", "1d", 0.5, 0, 0], ["F", "2i", 0.1351, 0.3835, 0.8107], ["F", "2i", 0.1772, 0.252, 0.3438]], "relaxed_in": "r²SCAN", "starting_structure": "a calculated one from the Alexandria database"}, "ground_state": {"method": "r²SCAN", "program": "dft", "energy_above_hull_meV_per_atom": 117, "magnetic_order": "none"}, "notes_on_the_results": {"notes": ["The conductivity isn't settled, since at 300 K the calculated widths of its phonons are on average 9.2% of their frequencies, and we trust this perturbation theory only up to 8%. Without four-phonon scattering, whose calculated rates are unsure once they are so high, the mean width would be 5.9%. The fitted force constants give no imaginary phonon.", "The solution itself came to 1.38 W/(m K), as a mean over directions. That and the figures below may be far off, and count as no values. In our tests, crystals that were too anharmonic mostly came out at 0.4 to 0.9 times their measured conductivities, but CuI at 4 times. The force constants were fitted to the forces in 206 randomly displaced supercells, with Born charges found by perturbation theory with r²SCAN.", "By direction, the solution came to 1.57 W/(m K) along a, 1.34 along b and 1.65 along c, and its principal values are 0.78, 1.53 and 1.85. The lowest lies 28° from the normal to a and c.", "The heat capacity is 2.16 MJ/(m³ K). In displacements as large as classical thermal motion's, the cubic forces are 21% of the harmonic ones. The strongest bonds set that figure, which says little of a loosely held atom. Over all the modes, most of which carry little heat, the phonons' widths are on average 9.2% of their frequencies, and would be 5.9% without four-phonon scattering. Four-phonon collisions make 29% of the scattering of those that carry the heat.", "Half of the heat is carried by phonons below 65 cm⁻¹, and nine tenths below 287, in a spectrum that reaches 606 and whose widest gap runs from 359 to 439. Half is carried by free paths of over 1.8 nm, in modes that hold 4.9% of the heat capacity. Half is carried by phonons that are faster than 2.2 km/s, and half by those that live longer than 0.69 ps. These medians follow whichever modes still carry the heat, so more scattering can raise them. Those figures are of the mean over directions. In the worst one, half of the heat is carried by modes that hold 4.2% of the heat capacity, and the carriers' velocities have a median component that way of 1.1 km/s, and their lifetimes a median of 0.52 ps. In the best, those are 2.2%, 2.1 km/s and 0.69 ps.", "By frequency, in steps of 50 cm⁻¹ from zero, the shares of the heat are 43, 17, 12, 8, 6, 5, 3, 0, 0 and 2%, with 4% above 500. By branch, counted from the lowest at each wavevector, the first 6 carry 15, 20, 16, 9, 2 and 4%, and the other 15 together 34%.", "These are the 8 modes with the largest shares of the heat on this mesh of 1,573 wavevectors, each with its number of equivalent wavevectors, its frequency, speed and lifetime, and their joint share: branch 3 at q = (0, 0, 1/11), ×2, 21 cm⁻¹, 4.3 km/s, 14 ps, 2.0%; branch 3 at q = (0, 1/11, 0), ×2, 17 cm⁻¹, 3.5 km/s, 14 ps, 1.5%; branch 2 at q = (1/13, 0, 0), ×2, 8 cm⁻¹, 1.6 km/s, 43 ps, 1.0%; branch 2 at q = (0, 0, 1/11), ×2, 16 cm⁻¹, 3.2 km/s, 12 ps, 0.9%; branch 2 at q = (1/13, 0, −1/11), ×2, 20 cm⁻¹, 3.0 km/s, 11 ps, 0.9%; branch 2 at q = (1/13, −1/11, 0), ×2, 20 cm⁻¹, 3.0 km/s, 9.7 ps, 0.8%; branch 2 at q = (0, 1/11, −1/11), ×2, 14 cm⁻¹, 2.3 km/s, 17 ps, 0.7%; branch 3 at q = (0, 1/11, 1/11), ×2, 34 cm⁻¹, 4.2 km/s, 5.9 ps, 0.7%. The modes nearest Γ also stand for the longer waves that the mesh misses, so their shares, and those of the lowest frequencies, depend on the mesh. The four-phonon rates are sampled at random, so the lifetime and share of a mode that is scattered mostly that way can be far off.", "It would be 36% higher without four-phonon scattering, the same with one isotope of each element, and 1% lower by relaxation times, which treat every collision as resisting the flow. Tunnelling between modes gives 29% of it, or 0.41 W/(m K), which is left out of the shares of the heat above. Our own correction for the longest sound waves, which phono3py's mesh samples poorly, gives 5% of the conductivity. In grains of 100 nm, whose walls scatter every phonon, it is 1.31 W/(m K), or 95% as much. That includes 0.41 W/(m K) of tunnelling, which was calculated again with the walls' scattering added to the modes' widths. Of the heat in those grains, tunnelling aside, half is carried below 76 cm⁻¹ and nine tenths below 295, and the lowest three branches carry 48%. With tunnelling, the conductivity within such a grain is 1.50 W/(m K) along a, 1.27 along b and 1.54 along c. Tunnelling isn't calculated again for the mean values without four-phonon scattering and with one isotope of each element, but is held at 0.41 W/(m K).", "By the fitted force constants, the lowest optical mode at Γ is 68 cm⁻¹, moving the atoms mostly along a, with 54% of its kinetic energy on Y, 26% on Pd and 20% on F; and the lowest mode of the waves that double the cell, at q = (1/2, 0, 0), is 29 cm⁻¹, with 41% of its kinetic energy on Pd, 32% on Y and 27% on F (14% on F2 and 13% on F3). Under 40 cm⁻¹ the fit can be off by tens of cm⁻¹, and can hide a weak instability. A mode can be low because its atoms are heavy, so these shares needn't show which atom is held most loosely.", "At 300 K its phonons are strongly damped. Heat then also shifts their frequencies, which is left out, and can change the value by a third or more.", "A separate calculation of its harmonic spectrum, by frozen waves, found no imaginary mode at its own wavevectors."]}, "run_times": {"this_property": ["Drawing of randomly displaced supercells: 1 s on 4 vCPUs (AMD EPYC).", "r²SCAN single point, 184 runs: from 7 s (21 atoms, 18 k-points) to 37 s (21 atoms, 40 k-points) on 4 vCPUs, summing to 51 min.", "r²SCAN single point, 26 runs: from 5 s to 11 s (both of those: 35 atoms, 16 k-points) on 16 vCPUs (AMD EPYC), summing to 3.1 min.", "r²SCAN DFPT permittivity and Born charges with their ground state (7 atoms, 140 k-points, further k-points of its own for the field's response): 10 s on 16 vCPUs (AMD EPYC).", "phono3py and FourPhonon, phonon Boltzmann transport with three-phonon scattering and randomly sampled four-phonon processes, after a fit of force constants to given forces (7 atoms, 1,573 three-phonon q-points): 6.7 min on 16 vCPUs (Intel Xeon).", "Together these used 6.1 vCPU-hours."]}}